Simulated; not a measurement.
{"series": "Core levels after adsorption of the compounds M(NMe2)4 on bare monoclinic HfO₂(-111)", "what_changes": "the central atom M", "about": "These values are gathered from the members' own records, and the series may have further members that aren't given here. A pair of members is compared in the methods that have both. The methods disagree on it if two put it in opposite orders, each by more than any stated margin, and it's otherwise too close to tell if one is within that margin. Signs are counted likewise. A percentage is null where the mean size is within the margin. Agreement between methods doesn't show that they're right.", "quantities": [{"quantity": "shift of the named atom's line from the free molecule's, in eV", "methods_and_checks": ["Plane-wave PAW DFT in VASP 6.6.1, as the difference of total energies with and without a core hole, corrected on a surface for the hole's periodic images. Each functional takes the same structure, which r²SCAN+rVV10 in our DFT code relaxed, mostly from a learned potential's proposal. Each element's binding energies are tied to one measured line, so the functionals' agreement on their size shows little, and it's their changes between members that test them. The runs have a frozen core, and on our test molecules r²SCAN's 2p shifts of Al, Si, P and S were on average 6 to 7% larger than all-electron PySCF's, by up to 0.6 eV, and some metals' were off by as large a share or more. A small shift whose initial- and final-state parts nearly cancel can be off by a larger one. A member with unlike atoms of an element gives the sort that its note names. Unless the quantity names an element, that atom can be of another element from one member to the next, as the one that binds comes first. Outside metals each face has its own zero, its vacuum level, so a change of binding energy between faces includes that of their potentials, and spectra wouldn't show it as it stands. Members can differ in their site and coverage, and their own records have the known errors."], "members": [{"member": "Zr(NMe2)4", "note": "3d5/2 of Zr in Zr(NMe2)4, bonded to 4 N, and to 2 O of the surface; counted from free Zr(NMe2)4's Zr bonded to 4 N; its sort is unchecked against measurements", "r²SCAN": 0.57, "HSE06": 0.55, "PBEsol": 0.56}, {"member": "Sn(NMe2)4", "note": "3d5/2 of Sn in Sn(NMe2)4, bonded to 4 N, and to 2 O of the surface; counted from free Sn(NMe2)4's Sn bonded to 4 N; its sort is unchecked against measurements", "r²SCAN": -0.39, "HSE06": -0.38, "PBEsol": -0.44}, {"member": "Hf(NMe2)4", "note": "4f7/2 of Hf in Hf(NMe2)4, bonded to 4 N, and to 2 O of the surface; counted from free Hf(NMe2)4's Hf bonded to 4 N; its sort is unchecked against measurements", "r²SCAN": 0.39, "HSE06": 0.37, "PBEsol": 0.37}], "agreement": {"margin": 0.1, "all methods": {"on_each_member's_sign": {"agree": 3, "disagree": 0}, "on_each_pair's_order": {"agree": 3, "disagree": 0}}, "HSE06 against r²SCAN": {"on_each_member's_sign": {"agree": 3, "disagree": 0}, "on_each_pair's_order": {"agree": 3, "disagree": 0}, "mean_difference": -0.01, "mean_absolute_difference_as_percent_of_the_mean_size": 3.7, "mean_absolute_difference_in_changes_between_members_as_percent_of_their_mean_size": 3.1}, "PBEsol against r²SCAN": {"on_each_member's_sign": {"agree": 3, "disagree": 0}, "on_each_pair's_order": {"agree": 3, "disagree": 0}, "mean_difference": -0.0267, "mean_absolute_difference_as_percent_of_the_mean_size": 5.9, "mean_absolute_difference_in_changes_between_members_as_percent_of_their_mean_size": 4.2}}}, {"quantity": "N 1s binding energy from the clean face's vacuum level, in eV", "methods_and_checks": ["Plane-wave PAW DFT in VASP 6.6.1, as the difference of total energies with and without a core hole, corrected on a surface for the hole's periodic images. Each functional takes the same structure, which r²SCAN+rVV10 in our DFT code relaxed, mostly from a learned potential's proposal. Each element's binding energies are tied to one measured line, so the functionals' agreement on their size shows little, and it's their changes between members that test them. The runs have a frozen core, and on our test molecules r²SCAN's 2p shifts of Al, Si, P and S were on average 6 to 7% larger than all-electron PySCF's, by up to 0.6 eV, and some metals' were off by as large a share or more. A small shift whose initial- and final-state parts nearly cancel can be off by a larger one. A member with unlike atoms of an element gives the sort that its note names. Unless the quantity names an element, that atom can be of another element from one member to the next, as the one that binds comes first. Outside metals each face has its own zero, its vacuum level, so a change of binding energy between faces includes that of their potentials, and spectra wouldn't show it as it stands. Members can differ in their site and coverage, and their own records have the known errors."], "members": [{"member": "Zr(NMe2)4", "note": "1s of N in Zr(NMe2)4, bonded to 2 C and Zr, and to Hf of the surface; its sort is unchecked against measurements", "r²SCAN": 402.82, "HSE06": 402.89, "PBEsol": 402.99}, {"member": "Sn(NMe2)4", "note": "1s of N in Sn(NMe2)4, bonded to 2 C and Sn, and to Hf of the surface; its sort is unchecked against measurements", "r²SCAN": 403.16, "HSE06": 403.24, "PBEsol": 403.34}, {"member": "Hf(NMe2)4", "note": "1s of N in Hf(NMe2)4, bonded to 2 C and Hf, and to Hf of the surface; its sort is unchecked against measurements", "r²SCAN": 402.83, "HSE06": 402.9, "PBEsol": 403.01}], "agreement": {"margin": 0.1, "all methods": {"on_each_member's_sign": {"agree": 3, "disagree": 0}, "on_each_pair's_order": {"agree": 2, "disagree": 0, "too_close_to_tell": 1}}, "HSE06 against r²SCAN": {"on_each_member's_sign": {"agree": 3, "disagree": 0}, "on_each_pair's_order": {"agree": 2, "disagree": 0, "too_close_to_tell": 1}, "mean_difference": 0.0733, "mean_absolute_difference_as_percent_of_the_mean_size": 0.0, "mean_absolute_difference_in_changes_between_members_as_percent_of_their_mean_size": 2.9}, "PBEsol against r²SCAN": {"on_each_member's_sign": {"agree": 3, "disagree": 0}, "on_each_pair's_order": {"agree": 2, "disagree": 0, "too_close_to_tell": 1}, "mean_difference": 0.177, "mean_absolute_difference_as_percent_of_the_mean_size": 0.0, "mean_absolute_difference_in_changes_between_members_as_percent_of_their_mean_size": 2.9}}}, {"quantity": "C 1s binding energy from the clean face's vacuum level, in eV", "methods_and_checks": ["Plane-wave PAW DFT in VASP 6.6.1, as the difference of total energies with and without a core hole, corrected on a surface for the hole's periodic images. Each functional takes the same structure, which r²SCAN+rVV10 in our DFT code relaxed, mostly from a learned potential's proposal. Each element's binding energies are tied to one measured line, so the functionals' agreement on their size shows little, and it's their changes between members that test them. The runs have a frozen core, and on our test molecules r²SCAN's 2p shifts of Al, Si, P and S were on average 6 to 7% larger than all-electron PySCF's, by up to 0.6 eV, and some metals' were off by as large a share or more. A small shift whose initial- and final-state parts nearly cancel can be off by a larger one. A member with unlike atoms of an element gives the sort that its note names. Unless the quantity names an element, that atom can be of another element from one member to the next, as the one that binds comes first. Outside metals each face has its own zero, its vacuum level, so a change of binding energy between faces includes that of their potentials, and spectra wouldn't show it as it stands. Members can differ in their site and coverage, and their own records have the known errors."], "members": [{"member": "Zr(NMe2)4", "note": "1s of C in Zr(NMe2)4, bonded to 3 H and N; the mean of 7 at 290.59 and 1 at 290.86 in r²SCAN; its sort is unchecked against measurements", "r²SCAN": 290.63, "HSE06": 290.63, "PBEsol": 290.62}, {"member": "Sn(NMe2)4", "note": "1s of C in Sn(NMe2)4, bonded to 3 H and N; the mean of 7 at 290.17 and 1 at 290.86 in r²SCAN; its sort is unchecked against measurements", "r²SCAN": 290.26, "HSE06": 290.28, "PBEsol": 290.23}, {"member": "Hf(NMe2)4", "note": "1s of C in Hf(NMe2)4, bonded to 3 H and N; the mean of 7 at 290.46 and 1 at 290.84 in r²SCAN; its sort is unchecked against measurements", "r²SCAN": 290.51, "HSE06": 290.51, "PBEsol": 290.51}], "agreement": {"margin": 0.1, "all methods": {"on_each_member's_sign": {"agree": 3, "disagree": 0}, "on_each_pair's_order": {"agree": 3, "disagree": 0}}, "HSE06 against r²SCAN": {"on_each_member's_sign": {"agree": 3, "disagree": 0}, "on_each_pair's_order": {"agree": 3, "disagree": 0}, "mean_difference": 0.00667, "mean_absolute_difference_as_percent_of_the_mean_size": 0.0, "mean_absolute_difference_in_changes_between_members_as_percent_of_their_mean_size": 5.4}, "PBEsol against r²SCAN": {"on_each_member's_sign": {"agree": 3, "disagree": 0}, "on_each_pair's_order": {"agree": 3, "disagree": 0}, "mean_difference": -0.0133, "mean_absolute_difference_as_percent_of_the_mean_size": 0.0, "mean_absolute_difference_in_changes_between_members_as_percent_of_their_mean_size": 8.1}}}, {"quantity": "shift from the substrate's own line, of a surface atom that the species has changed, in eV", "methods_and_checks": ["Plane-wave PAW DFT in VASP 6.6.1, as the difference of total energies with and without a core hole, corrected on a surface for the hole's periodic images. Each functional takes the same structure, which r²SCAN+rVV10 in our DFT code relaxed, mostly from a learned potential's proposal. Each element's binding energies are tied to one measured line, so the functionals' agreement on their size shows little, and it's their changes between members that test them. The runs have a frozen core, and on our test molecules r²SCAN's 2p shifts of Al, Si, P and S were on average 6 to 7% larger than all-electron PySCF's, by up to 0.6 eV, and some metals' were off by as large a share or more. A small shift whose initial- and final-state parts nearly cancel can be off by a larger one. A member with unlike atoms of an element gives the sort that its note names. Unless the quantity names an element, that atom can be of another element from one member to the next, as the one that binds comes first. Outside metals each face has its own zero, its vacuum level, so a change of binding energy between faces includes that of their potentials, and spectra wouldn't show it as it stands. Members can differ in their site and coverage, and their own records have the known errors."], "members": [{"member": "Zr(NMe2)4", "note": "4f7/2 of surface Hf bonded to 6 O, and to N of the species; its sort is unchecked against measurements", "r²SCAN": -0.22, "HSE06": -0.21, "PBEsol": -0.22}, {"member": "Sn(NMe2)4", "note": "4f7/2 of surface Hf bonded to 6 O, and to N of the species; its sort is unchecked against measurements", "r²SCAN": -0.22, "HSE06": -0.2, "PBEsol": -0.23}, {"member": "Hf(NMe2)4", "note": "4f7/2 of surface Hf bonded to 6 O, and to N of the species; its sort is unchecked against measurements", "r²SCAN": -0.23, "HSE06": -0.22, "PBEsol": -0.23}], "agreement": {"margin": 0.1, "all methods": {"on_each_member's_sign": {"agree": 3, "disagree": 0}, "on_each_pair's_order": {"agree": 0, "disagree": 0, "too_close_to_tell": 3}}, "HSE06 against r²SCAN": {"on_each_member's_sign": {"agree": 3, "disagree": 0}, "on_each_pair's_order": {"agree": 0, "disagree": 0, "too_close_to_tell": 3}, "mean_difference": 0.0133, "mean_absolute_difference_as_percent_of_the_mean_size": 6.0, "mean_absolute_difference_in_changes_between_members_as_percent_of_their_mean_size": null}, "PBEsol against r²SCAN": {"on_each_member's_sign": {"agree": 3, "disagree": 0}, "on_each_pair's_order": {"agree": 0, "disagree": 0, "too_close_to_tell": 3}, "mean_difference": -0.00333, "mean_absolute_difference_as_percent_of_the_mean_size": 1.5, "mean_absolute_difference_in_changes_between_members_as_percent_of_their_mean_size": null}}}]}